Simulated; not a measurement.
{"formula": "Tl3BiPu3Se8", "space_group": "R-3m", "property": "altermagnetism and spin splitting", "method": {"name": "r²SCAN+rVV10", "program": "dft", "known_error": "Its classing of a given order agreed with a second analysis for all 137 antiferromagnets in our tests, so it is as sure as the calculated order and structure."}, "notes": ["These values belong to the calculated collinear order, which may well not be the real one, and another order would have others.", "The values leave out spin–orbit coupling.", "The remaining notes are on the crystal's structure and ground state.", "A partly filled 5f shell has several states in r²SCAN, and a calculation can end in one that is up to 0.1 eV per atom above the lowest, with another gap and another ranking of the magnetic orders.", "The moments on plutonium are the spins alone, without the orbital moment, which opposes the spin and is usually as large or larger. The real moments on plutonium, and their order, may be quite different, or they may vanish. With five 5f electrons plutonium's real moment is about 1 μB at most, and with six it is zero, so a larger spin here doesn't mean a larger real moment.", "r²SCAN+rVV10 can give a metal moments that are too large, or that the real one lacks, and can choose the wrong order."], "caution": "The crystal's structure or ground state is in some doubt; see the notes after the results.", "values": {"is_altermagnet": false, "largest_spin_moment_within_a_sphere_μB": 4.62}, "structure": {"cell": {"a": 8.418, "c": 22.76}, "sites": [["Tl", "9d", 0.5, 0, 0.5], ["Bi", "3a", 0, 0, 0], ["Pu", "9e", 0.5, 0, 0], ["Se", "6c", 0, 0, 0.2645], ["Se", "18h", 0.1617, 0.8383, 0.5966]], "relaxed_in": "r²SCAN+rVV10", "starting_structure": "a calculated one from the Alexandria database"}, "ground_state": {"method": "r²SCAN+rVV10", "program": "dft", "energy_above_hull_meV_per_atom": 29, "magnetic_order": "antiferromagnetic", "kind_of_order_is_decided_in_this_method": false}, "notes_on_the_results": {"notes": ["In the calculated order, spins are parallel out to 7.29 Å, and opposed in all of the Pu–Pu pairs at 7.97 Å and in none at 8.42 Å. The real crystal's pattern can be another.", "It isn't an altermagnet, since a translation takes one spin's atoms to the other's, which makes the two spins' bands the same at every k-point. None of the orders that were searched is one.", "The remaining notes are on the crystal's structure and ground state.", "The magnetic order is undecided, since the lowest states are too close to rank with confidence.", "The ground state's Fermi level lies about 0.1 eV above a gap of about 0.4 eV, with 4 electrons between them for every 30 atoms. r²SCAN puts the filled 5f levels of plutonium too high and the empty ones too low, which can close a gap."]}}